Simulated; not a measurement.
{"formula": "Fe2(HPO3)F2", "space_group": "Pnma", "property": "electronic permittivity and Born charges", "method": {"name": "HSE06 perturbation theory, with the ions held, on the structure from r²SCAN+U (U = 2.5 eV on Fe), in its magnetic order", "program": "dft", "known_error": "In our tests of HSE06 on 15 magnetic insulators, beside four in which it gave no value or didn't finish, the electronic permittivity was typically 6% from the measured one, and no crystal's mean error was much over 10%, except in two compounds of Eu, whose values were 20 and 51% too high, but no tested crystal was molecular or hydrogen-bonded."}, "notes": ["The indices and the reflectance, at normal incidence, hold well below the gap and above the vibrations, and the polarisability is by Clausius and Mossotti's relation. A single permittivity is a mean over directions, and the single index and the reflectance follow from the mean electronic permittivity. The principal indices are listed lowest first, and the birefringence is their spread.", "Tensors have x along a and y in the plane of a and b, and a Born tensor is that of the atom at its site's listed position, with a row for each direction of the field. An element's sites are numbered in the structure's order.", "The structure's stability wasn't tested in HSE06.", "The remaining notes are on the crystal's structure and ground state.", "In our tests on oxides, the gap in r²SCAN with a U missed measured ones by 0.5 eV on average, and was about as often too wide as too narrow.", "r²SCAN+U can choose the wrong magnetic order, or give one to a crystal that really has none."], "values": {"electronic_permittivity": 2.77, "refractive_index": 1.66, "principal_refractive_indices": [1.637, 1.653, 1.703], "birefringence": 0.066, "reflectance_below_the_gap": 0.062, "electronic_polarisability_Å3_per_formula_unit": 9.0, "electronic_permittivity_tensor": [[2.73, 0, 0], [0, 2.9, 0], [0, 0, 2.68]], "born_charges_e": [{"site": "Fe", "mean": 2.39, "tensor": [[2.44, 0.19, 0], [0.04, 2.38, 0.08], [-0.13, 0.16, 2.33]]}, {"site": "H", "mean": -0.16, "tensor": [[-0.14, 0, -0.03], [0, -0.19, 0], [-0.03, 0, -0.16]]}, {"site": "P", "mean": 2.98, "tensor": [[3.1, 0, 0.55], [0, 3.61, 0], [0.62, 0, 2.22]]}, {"site": "O1", "mean": -1.69, "tensor": [[-1.66, 0, -0.75], [0, -1.8, 0], [-0.63, 0, -1.59]]}, {"site": "O2", "mean": -1.7, "tensor": [[-1.53, -0.48, -0.22], [-0.59, -2.3, -0.13], [-0.07, 0.02, -1.28]]}, {"site": "F", "mean": -1.25, "tensor": [[-1.56, 0.02, -0.07], [-0.07, -0.89, -0.26], [-0.06, -0.21, -1.29]]}]}, "structure": {"cell": {"a": 7.347, "b": 10.058, "c": 5.496}, "sites": [["Fe", "8d", 0.0979, 0.0617, 0.2476], ["H", "4c", 0.2579, 0.25, 0.8149], ["P", "4c", 0.3366, 0.25, 0.5847], ["O", "4c", 0.1821, 0.25, 0.3935], ["O", "8d", 0.0469, 0.6243, 0.0641], ["F", "8d", 0.1524, 0.5465, 0.5817]], "relaxed_in": "r²SCAN+U (U = 2.5 eV on Fe)", "starting_structure": "a calculated one from the Materials Project"}, "ground_state": {"method": "r²SCAN+U", "program": "dft", "energy_above_hull_meV_per_atom": 0, "magnetic_order": "antiferromagnetic"}, "run_times": {"this_property": ["HSE06 single point (36 atoms, 8 k-points, spin-polarised): 11 min on 16 vCPUs (Intel Xeon).", "HSE06 DFPT permittivity and Born charges with their ground state (36 atoms, 8 k-points, further k-points of its own for the field's response, spin-polarised): 20 min on 32 vCPUs (Intel Xeon).", "Together these used 13 vCPU-hours."]}}